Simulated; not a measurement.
{"formula": "Mg2(BO3)F", "space_group": "Pnma", "property": "electric field gradients and quadrupole couplings", "method": {"name": "r²SCAN", "program": "dft", "known_error": "In our tests on 74 crystals, 83 quadrupole couplings of various elements lay typically 10% from the measured ones, and within 25% four times in five, though small ones can be far off."}, "notes": ["The gradients are for atoms at rest. Vzz is the tensor's principal value of largest size. A coupling is the size of eQVzz/h, for the isotope's tabulated quadrupole moment Q (Stone, IAEA, INDC(NDS)-0833, 2021). A site's number counts its element's sites in the structure's order.", "The remaining notes are on the crystal's structure and ground state.", "The gap in r²SCAN is typically 20 to 30% too narrow, by our tests."], "caution": "Some of these results are doubtful; see the notes after them.", "structure": {"cell": {"a": 9.328, "b": 3.091, "c": 9.41}, "sites": [["Mg", "4c", 0.1017, 0.25, 0.1813], ["Mg", "4c", 0.1345, 0.25, 0.57], ["B", "4c", 0.173, 0.25, 0.87], ["O", "4c", 0.0285, 0.25, 0.8571], ["O", "4c", 0.2387, 0.25, 0.0025], ["O", "4c", 0.2569, 0.25, 0.7483], ["F", "4c", 0.0081, 0.25, 0.39]], "relaxed_in": "r²SCAN", "starting_structure": "a measured one from the Crystallography Open Database"}, "values": {"sites": {"Mg1": {"Vzz_1e21_V_per_m2": 1.62, "asymmetry": 0.45, "isotope": "25Mg", "quadrupole_coupling_size_MHz": 7.77, "highest_NQR_line_MHz": 2.25}, "Mg2": {"Vzz_1e21_V_per_m2": 0.96, "asymmetry": 0.38, "isotope": "25Mg", "quadrupole_coupling_size_MHz": 4.63, "highest_NQR_line_MHz": 1.35}, "B": {"Vzz_1e21_V_per_m2": 2.9, "asymmetry": 0.18, "Vzz_axis": "along b", "isotope": "11B", "quadrupole_coupling_size_MHz": 2.84, "highest_NQR_line_MHz": 1.43}, "O1": {"Vzz_1e21_V_per_m2": -7.62, "asymmetry": 0.53, "isotope": "17O", "quadrupole_coupling_size_MHz": 4.72, "highest_NQR_line_MHz": 1.35}, "O2": {"Vzz_1e21_V_per_m2": -5.88, "asymmetry": 0.92, "isotope": "17O", "quadrupole_coupling_size_MHz": 3.64, "highest_NQR_line_MHz": 0.975}, "O3": {"Vzz_1e21_V_per_m2": -5.89, "asymmetry": 0.83, "isotope": "17O", "quadrupole_coupling_size_MHz": 3.65, "highest_NQR_line_MHz": 0.992}, "F": {"Vzz_1e21_V_per_m2": 0.56, "asymmetry": 0.27}}}, "ground_state": {"method": "r²SCAN", "program": "dft", "energy_above_hull_meV_per_atom": 4, "magnetic_order": "none"}, "notes_on_the_results": {"notes": ["By Löwdin's projections, B's p orbital along the axis of Vzz holds 0.54 electrons, and the two across it 0.65 each on average. These counts move charge from anions to cations, so they compare only between sites with like neighbours, and to about 0.03 electron. In our tests an imbalance of under 0.2 electron followed the gradient poorly.", "Where the asymmetry is near 1, Vzz's sign and axis say little."]}, "run_times": {"this_property": ["r²SCAN single point with electric field gradients (28 atoms, 144 k-points): 5 s on 16 vCPUs (AMD EPYC).", "r²SCAN single point (28 atoms, 144 k-points): 8 s on 16 vCPUs (AMD EPYC).", "Together these used 3.5 vCPU-minutes."]}}